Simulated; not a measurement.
{"formula": "Ni8ZnSi2", "space_group": "C2/m", "property": "optical response and colour of a metal", "method": {"name": "r²SCAN", "program": "dft", "known_error": "In our tests on 21 metals, its reflectance near 633 nm missed the measured one by 4 percentage points in the median, but by 19 to 28 in copper, TiN and AuAl₂, and in an earlier test by 38 in VN."}, "notes": ["The spectrum is that of independent particles, without local fields or spin–orbit coupling. The free electrons' damping isn't calculated, but taken as 0.1 eV. The transitions between bands are smeared by 0.1 eV, and their lifetimes, which would smooth peaks and dips, are left out.", "A reflectance is a flat surface's at normal incidence, and the colour is that of its mirror reflection in daylight. They and ε are means over polarisations. The film is free-standing and has that mean ε, and the sunlight is AM1.5G. The sphere is far smaller than the wavelength, and a value for a range is a mean over photon energy.", "The lowest plasmon is taken as the first energy at which ε₁ rises through zero with an ε₂ under 2, or under 5 if that zero is sharp. The strongest peak of energy loss can lie far higher. Over 8 eV ε₁ often grazes zero, so the plasmon can be many eV wide, and another zero could have counted. Its energy hasn't been tested against measurement."], "values": {"unscreened_plasma_energy_of_free_electrons_eV": 4.2, "least_unscreened_plasma_energy_over_polarisations_eV": 3.95, "polarisation_of_plasmon_and_onset": "in the direction in which the crystal conducts best", "lowest_plasmon_eV": 18.54, "interband_onset_eV": null, "reflectance_percent": {"450 nm": 50, "550 nm": 57, "633 nm": 62, "650 nm": 63}, "permittivity_at_633_nm": {"ε1": -8.1, "ε2": 16}, "interband_ε2": {"0.5 eV": 88, "0.75 eV": 53, "1 eV": 38, "1.25 eV": 30, "1.5 eV": 24, "2 eV": 16, "3 eV": 8.8, "5 eV": 7.2}, "plasmonic_quality_−ε1/ε2_at_633_nm": 0.49, "colour_CIELAB": {"L*": 81, "a*": 1, "b*": 8, "C*": 8}, "sunlight_absorbed_by_an_opaque_piece_percent": 36, "daylight_through_a_10_nm_film_percent": 30, "width_of_hyperbolic_range_eV": 0.0, "absorption_of_a_small_sphere_in_water_um2_per_um3": {"400 to 700 nm": 22, "700 to 1350 nm": 4.8}, "mean_interband_ε2_from_800_to_2500_nm": 43}, "structure": {"cell": {"a": 12.321, "b": 3.607, "c": 5.649, "beta": 109.5}, "sites": [["Ni", "4i", 0.1007, 0, 0.469], ["Ni", "4i", 0.1784, 0, 0.9224], ["Ni", "4i", 0.3454, 0, 0.7767], ["Ni", "4i", 0.4602, 0, 0.2736], ["Zn", "2a", 0, 0, 0], ["Si", "4i", 0.2841, 0, 0.3342]], "relaxed_in": "r²SCAN", "starting_structure": "a calculated one from the Alexandria database"}, "ground_state": {"method": "r²SCAN", "program": "dft", "energy_above_hull_meV_per_atom": 64, "magnetic_order": "none"}, "notes_on_the_results": {"notes": ["The free electrons' plasma energy is 4.20 eV (4.4 at 9° from a, 4.2 nearly perpendicular to the ab plane and 3.9 along b). The plasmon is given for light polarised in the direction in which the crystal conducts best. That polarisation's ε₁ first rises through zero at 3.53 eV, but with an ε₂ of 7.3 that is too damped to count as a plasmon. The lowest zero that is sharp, or has little loss, is the plasmon at 18.54 eV.", "Up to 8 eV, the mean ε₂ of the transitions between bands has a local peak of 8.4 at 6.1 eV. For light polarised in the direction in which the crystal conducts best, the ε₂ of the transitions between bands is already over 1 at 0.3 eV, the lowest energy that is looked at, so no onset is given. A clear window, in which it stays under 1 just above the plasmon, is looked for only where the plasmon lies under 5 eV.", "At 633 nm, depending on the polarisation, the reflectance runs from 60 to 64%, a contrast of 4 points.", "The absorption of a small sphere of it in water has no strong, clear peak between 0.5 and 5 eV, but rises to 49 μm² per μm³ by 5 eV. The sphere's plasmon needs ε₁ near −3.5 and a small ε₂.", "From 5.72 eV to 6.56 eV, ε₁ is negative for one polarisation and positive for another, and that is the widest of several such stretches. But to count as hyperbolic it has to be larger in size than ε₂ in both, and no such range is 0.05 eV wide. Within that stretch it comes nearest at 6.22 eV, where ε is −0.95 + 7.2i perpendicular to the bc plane and 1.2 + 8.7i along b.", "The remaining notes are on the crystal's structure and ground state.", "Another structure of this formula, one from Alexandria in space group Immm, lies 15 meV per atom below the crystal."]}, "run_times": {"this_property": ["r²SCAN single point with independent-particle optics (11 atoms, 540 k-points, 270-point k-mesh for the optics, 164 bands, k·p interpolation between the k-points): 90 s on 16 vCPUs (Intel Xeon)."]}}